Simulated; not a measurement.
{"formula": "C13H19ClO3", "space_group": "P-1", "property": "orbital make-up of the electronic states", "method": {"name": "r²SCAN+rVV10, with Löwdin's projections of the states", "program": "our DFT code", "known_error": "In our tests on 61 crystals, our DFT code and VASP agreed within 0.05 eV on a centre and 1 point on a share nine times in ten, but another choice of orbitals often changes a share by 10 to 60% of itself, and typically moves a centre by 0.1 eV, or by 0.3 for an early metal's d and 0.7 for a metal's p."}, "notes": ["Our DFT code projects the states on free atoms' orbitals, made orthogonal by Löwdin's method, and our own script averages over energy, so counts and shares are approximate.", "A shell's centre is the mean energy of the middle 80% of its filled states, over all its element's atoms, and its marks are the means around their 10% and 90% points. Its count includes its share of the bonds, so a formally empty shell has one too.", "What a shell has below the lowest energy that is counted, as in the 2s bands of N, O and F, is left out, so its count can be short.", "Energies are from the valence-band top, and states are counted down to −12 eV. A shell may have gaps between its marks, so its centre is a mean and needn't be a level. Weight in a distant band can pull a mark far out, and the centre too.", "The shares of the highest filled and the lowest empty state are means over any states that are degenerate with them. Those within 0.3 eV can differ, since a flatter band nearby can outweigh that state.", "The rest of the states lies in shells that aren't named, such as most elements' outer s, or in no orbital, as between the atoms.", "The remaining notes are on the crystal's structure and ground state.", "In a crystal of molecules, the gap in r²SCAN+rVV10 was typically 35 to 45% narrower than by G₀W₀ in our tests."], "values": {"filled_shells": {"C 2p": {"electrons_per_atom": 2.8, "centre_eV": -4.65, "lower_mark_eV": -8.5, "upper_mark_eV": -1.8}, "H 1s": {"electrons_per_atom": 0.7, "centre_eV": -4.86, "lower_mark_eV": -9.7, "upper_mark_eV": -2.2}, "O 2p": {"electrons_per_atom": 4.6, "centre_eV": -3.41, "lower_mark_eV": -7.3, "upper_mark_eV": -0.2}, "Cl 3p": {"electrons_per_atom": 5.2, "centre_eV": -2.35, "lower_mark_eV": -5.5, "upper_mark_eV": -1.4}}, "shares_within_0.3_eV_of_the_valence_band_top_percent": {"O 2p": 61, "C 2p": 30, "H 1s": 5, "Cl 3p": 1, "the rest": 3}, "shares_within_0.3_eV_of_the_conduction_band_bottom_percent": {"C 2p": 58, "O 2p": 27, "H 1s": 8, "the rest": 7}, "shares_of_the_highest_filled_state_percent": {"O 2p": 59, "C 2p": 31, "H 1s": 5, "Cl 3p": 1, "the rest": 3}, "shares_of_the_lowest_empty_state_percent": {"C 2p": 57, "O 2p": 27, "H 1s": 9, "the rest": 7}}, "structure": {"cell": {"a": 8.009, "b": 8.152, "c": 10.759, "alpha": 103.38, "beta": 95.3, "gamma": 118.31}, "sites": [["C", "2i", 0.019, 0.3046, 0.2777], ["C", "2i", 0.0658, 0.7248, 0.1752], ["C", "2i", 0.0796, 0.4472, 0.661], ["C", "2i", 0.1045, 0.7092, 0.3127], ["C", "2i", 0.1476, 0.6579, 0.7397], ["C", "2i", 0.1633, 0.908, 0.4128], ["C", "2i", 0.1945, 0.4483, 0.2381], ["C", "2i", 0.2407, 0.8628, 0.135], ["C", "2i", 0.2725, 0.6631, 0.3273], ["C", "2i", 0.3539, 0.3976, 0.2492], ["C", "2i", 0.4024, 0.8134, 0.149], ["C", "2i", 0.4267, 0.3597, 0.1293], ["C", "2i", 0.4508, 0.8075, 0.2878], ["H", "2i", 0.0502, 0.4322, 0.5569], ["H", "2i", 0.0484, 0.9419, 0.3951], ["H", "2i", 0.0626, 0.3076, 0.3775], ["H", "2i", 0.1485, 0.4363, 0.1357], ["H", "2i", 0.1975, 0.4176, 0.6796], ["H", "2i", 0.1786, 0.8962, 0.5116], ["H", "2i", 0.1947, 0.8603, 0.0357], ["H", "2i", 0.1981, 0.6841, 0.8441], ["H", "2i", 0.2687, 0.7581, 0.7056], ["H", "2i", 0.3, 0.0302, 0.4089], ["H", "2i", 0.2955, 1.0109, 0.2012], ["H", "2i", 0.3059, 0.273, 0.0422], ["H", "2i", 0.3557, 0.6732, 0.0753], ["H", "2i", 0.3913, 0.6117, 0.4712], ["H", "2i", 0.4349, 0.2295, 0.7012], ["H", "2i", 0.4675, 0.0764, 0.8719], ["H", "2i", 0.5114, 0.2899, 0.1407], ["H", "2i", 0.5226, 0.5008, 0.1149], ["H", "2i", 0.51, 0.9529, 0.3589], ["O", "2i", 0.0977, 0.3672, 0.8965], ["O", "2i", 0.3221, 0.6808, 0.4619], ["O", "2i", 0.4192, 0.3917, 0.3543], ["Cl", "2i", 0.0609, 0.9453, 0.8222]], "relaxed_in": "r²SCAN+rVV10", "starting_structure": "a measured one from the Crystallography Open Database"}, "ground_state": {"method": "r²SCAN+rVV10", "program": "our DFT code", "energy_above_hull_meV_per_atom": 137, "magnetic_order": "none"}, "notes_on_the_results": {"notes": ["The remaining notes are on the crystal's structure and ground state.", "Its volume ends 6% smaller than in the measured structure from which it began. The calculation leaves out thermal and zero-point expansion."]}, "run_times": {"this_property": ["Our DFT code, r²SCAN+rVV10 single point with density of states (72 atoms, 48 k-points, 384-point k-mesh for the density of states): 3.6 min on 16 vCPUs (Intel Xeon)."]}}